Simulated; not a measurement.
{"formula": "KNaThF6", "space_group": "P-3", "property": "electronic permittivity and Born charges", "method": {"name": "HSE06 perturbation theory, with the ions held, on the structure from r²SCAN", "program": "dft", "known_error": "In our tests of HSE06 on 19 crystals without moments, the electronic permittivity was typically 2% from the measured one, and at worst 35% too low."}, "notes": ["The indices and the reflectance, at normal incidence, hold well below the gap and above the vibrations, and the polarisability is by Clausius and Mossotti's relation. A single permittivity is a mean over directions, and the single index and the reflectance follow from the mean electronic permittivity. The principal indices are listed lowest first, and the birefringence is their spread.", "Tensors have x along a and y in the plane of a and b, and a Born tensor is that of the atom at its site's listed position, with a row for each direction of the field. An element's sites are numbered in the structure's order.", "The structure's stability wasn't tested in HSE06.", "The values leave out spin–orbit coupling.", "The remaining notes are on the crystal's structure and ground state.", "The gap of a halide in r²SCAN is typically 25 to 35% too narrow, by our tests.", "With spin–orbit coupling a gap in r²SCAN is usually too narrow, so it needn't be nearer the real one than the gap without."], "values": {"electronic_permittivity": 2.15, "refractive_index": 1.46, "principal_refractive_indices": [1.462, 1.466, 1.466], "birefringence": 0.004, "reflectance_below_the_gap": 0.036, "electronic_polarisability_Å3_per_formula_unit": 8.88, "electronic_permittivity_tensor": [[2.15, 0, 0], [0, 2.15, 0], [0, 0, 2.14]], "born_charges_e": [{"site": "K", "mean": 1.2, "tensor": [[1.1, -0.02, 0], [0.02, 1.1, 0], [0, 0, 1.39]]}, {"site": "Na", "mean": 1.12, "tensor": [[1.22, 0.02, 0], [-0.02, 1.22, 0], [0, 0, 0.92]]}, {"site": "Th", "mean": 4.88, "tensor": [[4.95, 0.01, 0], [-0.01, 4.95, 0], [0, 0, 4.73]]}, {"site": "F1", "mean": -1.23, "tensor": [[-1.62, -0.33, -0.29], [-0.33, -1.06, -0.35], [-0.26, -0.32, -1.02]]}, {"site": "F2", "mean": -1.16, "tensor": [[-0.93, -0.2, 0.19], [-0.19, -1.24, 0.41], [0.18, 0.41, -1.33]]}]}, "structure": {"cell": {"a": 6.288, "c": 7.864}, "sites": [["K", "2d", "1/3", "2/3", 0.1096], ["Na", "2c", 0, 0, 0.2657], ["Th", "2d", "1/3", "2/3", 0.6234], ["F", "6g", 0.0774, 0.3875, 0.4011], ["F", "6g", 0.1052, 0.381, 0.8247]], "relaxed_in": "r²SCAN", "starting_structure": "a measured one from the Crystallography Open Database"}, "ground_state": {"method": "r²SCAN", "program": "dft", "energy_above_hull_meV_per_atom": 0, "magnetic_order": "none"}, "run_times": {"this_property": ["HSE06 single point (18 atoms, 12 k-points): 8 s on 16 vCPUs (AMD EPYC).", "HSE06 DFPT permittivity and Born charges with their ground state (18 atoms, 12 k-points, further k-points of its own for the field's response): 37 s on 16 vCPUs (AMD EPYC).", "Together these used 12 vCPU-minutes."]}}